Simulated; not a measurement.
{"formula": "PbTiO3", "space_group": "P2/c", "property": "spin–orbit splittings at the band edges", "method": {"name": "r²SCAN with spin–orbit coupling", "program": "dft", "known_error": "In our tests on 11 semiconductors with no atom heavier than tellurium, r²SCAN's split-off energies were typically 5% under the measured ones (in Carrier and Wei, arXiv:cond-mat/0403409), while its gaps are usually too narrow, and its spin splittings have had only one test against measurement (Sakano et al., arXiv:1205.3005)."}, "notes": ["The bands, and so the gap, were made self-consistent with spin–orbit coupling, with no atom moved.", "The crystal has an inversion, which with time reversal keeps every level twofold, so no band's spins are split.", "Coordinates of k are in the reciprocal axes of the conventional cell.", "The remaining notes are on the crystal's structure and ground state.", "In a wide-gap oxide of Ti, V, Nb, Ta, Mo or W, the gap in r²SCAN is typically 0 to 15% below the measured edge of absorption, by our tests.", "With spin–orbit coupling a gap in r²SCAN is usually too narrow, so it needn't be nearer the real one than the gap without."], "caution": "The crystal's structure or ground state is in some doubt; see the notes after the results.", "values": {"r²SCAN_gap_without_the_coupling_eV": 3.14, "r²SCAN_gap_with_the_coupling_eV": 3.03, "valence_top_at": "zone-boundary point k = (0.5, 0.5, 0)", "conduction_bottom_at": "zone-boundary point k = (0.5, 0, 0)", "valence_spin_splitting_meV": 0, "valence_spin_splitting_coefficient_α_eV_Å": 0, "conduction_spin_splitting_meV": 0, "conduction_spin_splitting_coefficient_α_eV_Å": 0}, "structure": {"cell": {"a": 5.68, "b": 5.169, "c": 6.022, "beta": 105.38}, "sites": [["Pb", "2e", 0, 0.2089, 0.25], ["Ti", "2f", 0.5, 0.706, 0.25], ["O", "2b", 0.5, 0.5, 0], ["O", "4g", 0.2293, 0.1032, 0.6521]], "relaxed_in": "r²SCAN", "starting_structure": "a calculated one from the Alexandria database"}, "ground_state": {"method": "r²SCAN", "program": "dft", "energy_above_hull_meV_per_atom": 52, "magnetic_order": "none"}, "notes_on_the_results": {"notes": ["Without the coupling, neither edge is a threefold level that lies clear of the other bands, so no split-off energy is given.", "The remaining notes are on the crystal's structure and ground state.", "The crystal's relaxation began in space group C2/c with 20 atoms in the primitive cell, and ended within 0.03 Å of the higher symmetry of space group P2/c.", "The crystal lies 52 meV per atom above another structure of this formula, a measured one (COD 2107521) in space group P4mm."]}, "run_times": {"this_property": ["r²SCAN+SOC single point with band energies (10 atoms, 60 k-points, with a search for the band edges over many further k-points): 10 s on 16 vCPUs (AMD EPYC)."]}}